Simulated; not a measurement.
{"formula": "Ti2NbO6", "space_group": "P-31m", "property": "electric field gradients and quadrupole couplings", "method": {"name": "r²SCAN+U (U = 1.4 eV on Ti)", "program": "dft", "known_error": "In our tests on 74 crystals, none a known magnet or with a U, 83 quadrupole couplings lay typically 10% from the measured ones, but small ones can be far off, and in four salts with nearly degenerate d orbitals Fe's Mössbauer splittings were mostly 1.6 to 3 times too large."}, "notes": ["The gradients are for atoms at rest. Vzz is the tensor's principal value of largest size. A coupling is the size of eQVzz/h, for the isotope's tabulated quadrupole moment Q (Stone, IAEA, INDC(NDS)-0833, 2021).", "The remaining notes are on the crystal's structure and ground state.", "r²SCAN+U can choose the wrong magnetic order, or give one to a crystal that really has none.", "A U can give moments to a compound with one d electron that really has none, as it does the metal SrVO₃, and VO₂, whose ions really pair."], "caution": "The crystal's structure or ground state is in some doubt; see the notes after the results.", "structure": {"cell": {"a": 4.991, "c": 4.469}, "sites": [["Ti", "2c", "1/3", "2/3", 0], ["Nb", "1b", 0, 0, 0.5], ["O", "6k", 0.3286, 0, 0.243]], "relaxed_in": "r²SCAN+U (U = 1.4 eV on Ti)", "starting_structure": "a calculated one from the Alexandria database"}, "values": {"sites": {"Ti": {"Vzz_1e21_V_per_m2": 2.37, "asymmetry": 0.63, "isotope": "49Ti", "quadrupole_coupling_size_MHz": 14.2, "highest_NQR_line_MHz": 2.91}, "Nb": {"Vzz_1e21_V_per_m2": -1.8, "asymmetry": 0.07, "Vzz_axis": "along c", "isotope": "93Nb", "quadrupole_coupling_size_MHz": 13.9, "highest_NQR_line_MHz": 2.32}, "O": {"Vzz_1e21_V_per_m2": -3.03, "asymmetry": 0.67, "isotope": "17O", "quadrupole_coupling_size_MHz": 1.87, "highest_NQR_line_MHz": 0.524}}}, "ground_state": {"method": "r²SCAN+U", "program": "dft", "energy_above_hull_meV_per_atom": 50, "magnetic_order": "antiferromagnetic", "kind_of_order_is_decided_in_this_method": false}, "notes_on_the_results": {"notes": ["By Löwdin's projections, Nb's d orbitals hold 2.94 electrons, and dxy + dx²−y² − (dxz + dyz)/2 − dz² is −0.09, with z along the axis of Vzz. These counts move charge from anions to cations, so they compare only between sites with like neighbours, and to about 0.03 electron. A positive imbalance makes Vzz more positive, but uneven p orbitals, which aren't counted, often outweigh it.", "The gradients are those of the magnetic state, whose order, uneven filling of the orbitals or slight distortion can give a site a gradient or an asymmetry that the structure's symmetry forbids. Where it makes a site's atoms differ, the largest is given. Vzz runs from −3.03 to −2.72 at O. An NQR line leaves out the hyperfine field of that order, which would split it.", "The remaining notes are on the crystal's structure and ground state.", "The magnetic order is undecided, since the states that were compared may fill their orbitals differently.", "In its magnetic order, a distortion strains the crystal by up to 1.3% and shifts atoms by up to 0.06 Å, which is averaged out in the structure that is given."]}, "run_times": {"this_property": ["r²SCAN+U single point with electric field gradients (18 atoms, 245 k-points, spin-polarised): 21 s on 16 vCPUs (AMD EPYC).", "r²SCAN+U single point (18 atoms, 245 k-points, spin-polarised): 41 s on 16 vCPUs (AMD EPYC).", "Together these used 17 vCPU-minutes."]}}